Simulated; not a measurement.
{"formula": "LaYGeCl2", "space_group": "P3m1", "property": "relaxed structure and formation energy", "method": {"name": "r²SCAN+rVV10", "program": "dft", "known_error": "On layered crystals in our tests, it missed measured formation enthalpies by 0.08 eV per atom and volumes by 1.9% on average. Its competing phases and elements may have used any of our builds. Put on one zero, their energies agreed within 0.13 meV per atom in nine of ten, but about one magnetic run in fifty ended in another state."}, "notes": ["The hull is built from a list of measured and predicted phases of these elements, in the same method. Most of those were relaxed by a learned potential and then loosely by DFT, which in a few left the potential's cell as it was.", "In our tests the cohesive energies of 22 transition metals missed by 0.4 eV per atom on average, and a compound carries its elements' errors in proportion.", "A label such as Cl1 counts that element's sites, in the structure's order.", "Our list of phases has no other structure of this formula, so none was compared."], "caution": "Some of these results are doubtful; see the notes after them.", "structure": {"cell": {"a": 4.235, "c": 9.03}, "sites": [["La", "1a", 0, 0, 0], ["Y", "1b", "1/3", "2/3", 0.3674], ["Ge", "1c", "2/3", "1/3", 0.1917], ["Cl", "1a", 0, 0, 0.5276], ["Cl", "1b", "1/3", "2/3", 0.8193]], "relaxed_in": "r²SCAN+rVV10", "before_relaxation": {"source": "a calculated one from the Open Quantum Materials Database", "space_group": "P3m1", "cell": {"a": 4.236, "c": 9.78}, "sites": [["La", "1a", 0, 0, 0], ["Y", "1b", "1/3", "2/3", 0.342], ["Ge", "1c", "2/3", "1/3", 0.178], ["Cl", "1a", 0, 0, 0.4944], ["Cl", "1b", "1/3", "2/3", 0.833]]}}, "values": {"formation_energy_eV_per_atom": -1.965, "energy_above_hull_meV_per_atom": 49, "cohesive_energy_eV_per_atom": 5.02, "band_gap_eV": 0.44, "gap_is_direct": false, "least_direct_gap_eV": 0.72, "density_g_per_cm3": 4.4, "volume_Å3_per_atom": 28.06, "magnetic_order": "none", "dimensions_of_bonding": 2, "is_polar": true, "nearest_neighbours_Å": {"Y–Cl": 2.84, "Y–Ge": 2.91, "La–Cl": 2.94}, "neighbours": {"La": "3 Cl at 2.94 Å and 3 Ge at 3.00 Å", "Y": "3 Cl at 2.84 Å and 3 Ge at 2.91 Å", "Ge": "3 Y at 2.91 Å and 3 La at 3.00 Å", "Cl1": "3 Y at 2.84 Å", "Cl2": "3 La at 2.94 Å"}, "lowest_mixture_of_other_formulas": [{"formula": "LaCl3", "space_group": "P6_3/m", "share_of_atoms": 0.4, "formation_energy_eV_per_atom": -2.871, "structure_is_from": "the Materials Project"}, {"formula": "Y4Ge3", "space_group": "I-43d", "share_of_atoms": 0.35, "formation_energy_eV_per_atom": -1.031, "structure_is_by_analogy": true}, {"formula": "La2GeCl2", "space_group": "P-3m1", "share_of_atoms": 0.25, "formation_energy_eV_per_atom": -2.016, "structure_is_by_analogy": true}], "energy_above_that_mixture_meV_per_atom": 49}, "notes_on_the_results": {"notes": ["DFT reaches this structure both by itself and after a learned potential has taken the relaxation's first steps. No distortion of lower symmetry was looked for, except any that an order of spins or orbitals brings, so the crystal may be unstable against one.", "With a gap as narrow as this crystal's, r²SCAN+rVV10 can put the wrong valley lowest, as it does in Ge.", "Through its 3 Cl, La shares corners with 6 La (La–Cl–La 92°). Through its 3 Cl, Y shares corners with 6 Y (Y–Cl–Y 96°). That count leaves out Ge.", "The strongest bonds, judged by their lengths, form layers, and the shortest contact between those is Cl–Cl at 3.59 Å.", "The formation energy is relative to double hcp La, hcp Y (ferromagnetic in r²SCAN+rVV10, unlike the real metal; the moments lower that metal by about 40 meV per Y atom), diamond Ge and Cl₂ molecules.", "No moments survive from a start with parallel spins.", "The band gap is indirect, from Γ to M. The least direct gap lies at M.", "In r²SCAN+rVV10, a gap as narrow as this crystal's is often half the real one, or less."]}, "run_times": {"relaxation_and_ground_state": ["The learned potential PET-MAD, first guess at the structure, which DFT may not use (5 atoms): 15 s on 4 vCPUs (AMD EPYC).", "r²SCAN+rVV10 single point, 4 runs (5 atoms): from 10 s to 19 s (both of those: 400 k-points) on 4 vCPUs (Intel Xeon), summing to 57 s.", "r²SCAN+rVV10 relaxation, 4 runs (5 atoms): from 7 s (81 k-points, 2 steps) to 23 s (144 k-points, 7 steps) on 4 vCPUs (Intel Xeon), summing to 59 s.", "r²SCAN+rVV10 single point with band energies, 2 runs (5 atoms, 243 k-points): 13 s (bands at 26 k-points) and 16 s (bands at 111 k-points) on 4 vCPUs (Intel Xeon).", "Together these used 11 vCPU-minutes."]}}